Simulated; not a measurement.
{"material": "amorphous Si₄₆Al₄₄Ti₁₀ oxynitride with 21% N", "family": "silicate, aluminate and oxynitride glasses", "design": {"Al": 44, "Mg": 0, "Sr": 0, "La": 0, "Y": 0, "Sc": 0, "Ta": 0, "Ti": 10, "nitrogen": 21}, "nominal_atomic_percent": {"Si": 17.62, "Al": 16.85, "Ti": 3.83, "O": 48.74, "N": 12.96}, "method": "A learned potential (a NEP fitted to r²SCAN) cooled 16 melts of about 401 atoms from 3683 K at 7 K/ps in LAMMPS. Anions were kept from pairing in the melts, and any percentage of N in the name is of the anions. The densities and neighbours are the potential's, at 300 K, over the 16 that stayed amorphous. The mean coordination counts the anions around a cation, which lie within 2.4 Å of Al, 2.1 Å of Si and 2.55 Å of Ti, or 0.1 Å more for nitrogen. The neighbours are counted in the same way. The rest are means over small cells, which the potential quenched faster. r²SCAN in the DFT code relaxed the atoms without spin, in a cell whose volume the potential had set, and HSE06 was run on the result. A gap lies between a cell's highest filled and lowest empty levels at Γ, so tail and defect states count. The formation energy is from the elements' crystals and O₂ and N₂ molecules, with no correction. The quench is many orders of magnitude faster than any real melt's, and the glass has no hydrogen or pores, so a deposited film may be denser or lighter. This composition may crystallise, unmix or lose nitrogen when it is really melted.", "check_against_measurements": {"summary": "This method's density was compared with 56 measurements on bulk silicate, aluminate and oxynitride glasses, of which 23 were new after the potential's last refit. It was 4% low on average and 11% low at worst, in the only glass with Ta, and a change between two glasses was off by 3.7% (root mean square). Only one glass had Ti, and every one with nitrogen also had Mg, Sr, Sc, Y or La. The number density is the same quantity over the known mean mass, so it has the same errors. No deposited film was compared, and nor was any gap, formation energy or coordination number.", "properties": {"density": {"bar": "met", "least_change_taken_as_resolved": "8%"}, "number density": {"bar": "met", "least_change_taken_as_resolved": "8%"}}}, "density_g_per_cm3": {"mean": 2.758, "standard_error": 0.008}, "atoms_per_nm3": {"mean": 79.312, "standard_error": 0.226}, "mean_coordination": {"mean": 4.226, "standard_error": 0.008}, "formation_energy_ev_per_atom": {"mean": -2.567, "standard_error": 0.013}, "r2scan_gap_ev": {"mean": 2.348, "standard_error": 0.188}, "hse06_gap_ev": {"mean": 3.491, "standard_error": 0.193}, "each_glass_density_g_per_cm3": [2.81, 2.8, 2.752, 2.762, 2.684, 2.762, 2.749, 2.72, 2.751, 2.723, 2.795, 2.753, 2.784, 2.781, 2.746, 2.759], "neighbours": {"Al": {"O": {"number": 3.543, "distance_angstrom": 1.823}, "N": {"number": 0.761, "distance_angstrom": 1.894}}, "Si": {"O": {"number": 2.74, "distance_angstrom": 1.643}, "N": {"number": 1.264, "distance_angstrom": 1.723}}, "Ti": {"O": {"number": 3.317, "distance_angstrom": 1.974}, "N": {"number": 1.585, "distance_angstrom": 1.988}}}, "small_cells": {"asked": 6, "relaxed": 6, "with_hse06": 6, "whose_relaxation_ended_early": 0, "with_crystalline_order": 0}, "run_times": ["a learned potential's quench at 7 K/ps in LAMMPS, 4 melts to a run, 4 runs (402 atoms): 4,048 to 4,157 s each on 4 vCPUs (AMD EPYC).", "a learned potential's quench of 6 small cells in LAMMPS (81 atoms): 260 s on 4 vCPUs (AMD EPYC).", "r²SCAN relaxation, 6 runs (81 atoms): 37 to 94 s each on 16 vCPUs (AMD EPYC, Intel Xeon).", "r²SCAN single point, 6 runs (81 atoms): 5 to 10 s each on 16 vCPUs (AMD EPYC).", "HSE06 single point, 6 runs (81 atoms): 13 to 24 s each on 16 vCPUs (AMD EPYC)."]}